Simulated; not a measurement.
{"formula": "C12H16NiS8", "space_group": "P1", "property": "orbital make-up of the electronic states", "method": {"name": "r²SCAN+rVV10, with Löwdin's projections of the states", "program": "our DFT code", "known_error": "In our tests on 61 crystals, our DFT code and VASP agreed within 0.05 eV on a centre and 1 point on a share nine times in ten, but another choice of orbitals often changes a share by 10 to 60% of itself, and typically moves a centre by 0.1 eV, or by 0.3 for an early metal's d and 0.7 for a metal's p."}, "notes": ["Our DFT code projects the states on free atoms' orbitals, made orthogonal by Löwdin's method, and our own script averages over energy, so counts and shares are approximate.", "A shell's centre is the mean energy of the middle 80% of its filled states, over all its element's atoms, and its marks are the means around their 10% and 90% points. Its count includes its share of the bonds, so a formally empty shell has one too.", "Energies are from the valence-band top, and states are counted down to −12 eV, or −17 for C 2p and S 3p. A shell may have gaps between its marks, so its centre is a mean and needn't be a level. Weight in a distant band can pull a mark far out, and the centre too.", "The shares of the highest filled and the lowest empty state are means over any states that are degenerate with them. Those within 0.3 eV can differ, since a flatter band nearby can outweigh that state.", "The rest of the states lies in shells that aren't named, such as most elements' outer s, or in no orbital, as between the atoms. Most metals' empty p shells aren't projected on, so their neighbours' counts and shares take in part of that weight."], "caution": "The crystal's structure or ground state is in some doubt; see the notes after the results.", "structure": {"cell": {"a": 6.851, "b": 7.604, "c": 9.095, "alpha": 71.08, "beta": 75.83, "gamma": 76.81}, "sites": [["Ni", "1a", 0.0018, 0.0001, 0.0004], ["C", "1a", 0.0709, 0.1765, 0.6413], ["C", "1a", 0.1709, 0.4519, 0.1654], ["C", "1a", 0.2159, 0.3892, 0.3325], ["C", "1a", 0.2626, 0.1571, 0.6765], ["C", "1a", 0.4196, 0.2602, 0.348], ["C", "1a", 0.4348, 0.5643, 0.7592], ["C", "1a", 0.5971, 0.3444, 0.2293], ["C", "1a", 0.6266, 0.6086, 0.6367], ["C", "1a", 0.7476, 0.8234, 0.3218], ["C", "1a", 0.7485, 0.718, 0.6848], ["C", "1a", 0.8123, 0.612, 0.844], ["C", "1a", 0.9283, 0.8337, 0.3607], ["H", "1a", 0.014, 0.5252, 0.1639], ["H", "1a", 0.1929, 0.3321, 0.1183], ["H", "1a", 0.2111, 0.512, 0.3717], ["H", "1a", 0.2705, 0.5514, 0.0881], ["H", "1a", 0.3488, 0.6902, 0.7923], ["H", "1a", 0.336, 0.5083, 0.7139], ["H", "1a", 0.4121, 0.124, 0.3349], ["H", "1a", 0.4775, 0.4565, 0.8642], ["H", "1a", 0.5842, 0.3498, 0.1108], ["H", "1a", 0.5985, 0.4862, 0.2334], ["H", "1a", 0.66, 0.8564, 0.6883], ["H", "1a", 0.7426, 0.2563, 0.2523], ["H", "1a", 0.6807, 0.6191, 0.9388], ["H", "1a", 0.722, 0.4784, 0.6182], ["H", "1a", 0.926, 0.6775, 0.8639], ["H", "1a", 0.8752, 0.4645, 0.8507], ["S", "1a", 0.0054, 0.2687, 0.4557], ["S", "1a", 0.1183, 0.9244, 0.212], ["S", "1a", 0.2918, 0.067, 0.8706], ["S", "1a", 0.4823, 0.2168, 0.5422], ["S", "1a", 0.5361, 0.7387, 0.4521], ["S", "1a", 0.7217, 0.9066, 0.127], ["S", "1a", 0.8758, 0.1002, 0.7918], ["S", "1a", 0.9882, 0.7589, 0.5479]], "relaxed_in": "r²SCAN+rVV10", "starting_structure": "a measured one from the Crystallography Open Database"}, "values": {"filled_shells": {"Ni 3d": {"electrons_per_atom": 8.7, "centre_eV": -2.25, "lower_mark_eV": -4.5, "upper_mark_eV": -1.0}, "C 2p": {"electrons_per_atom": 3.2, "centre_eV": null, "lower_mark_eV": null, "upper_mark_eV": -3.4}, "H 1s": {"electrons_per_atom": 0.6, "centre_eV": -5.91, "lower_mark_eV": -10.0, "upper_mark_eV": -3.8}, "S 3p": {"electrons_per_atom": 4.1, "centre_eV": -3.85, "lower_mark_eV": -8.1, "upper_mark_eV": -1.2}}, "shares_within_0.3_eV_of_the_valence_band_top_percent": {"S 3p": 62, "C 2p": 31, "H 1s": 1, "Ni 3d": 1, "the rest": 4}, "shares_within_0.3_eV_of_the_conduction_band_bottom_percent": {"S 3p": 60, "C 2p": 25, "Ni 3d": 12, "H 1s": 1, "the rest": 2}, "shares_of_the_highest_filled_state_percent": {"S 3p": 63, "C 2p": 31, "H 1s": 1, "the rest": 5}, "shares_of_the_lowest_empty_state_percent": {"S 3p": 59, "C 2p": 23, "Ni 3d": 15, "H 1s": 1, "the rest": 2}}, "ground_state": {"method": "r²SCAN+rVV10", "program": "our DFT code", "energy_above_hull_meV_per_atom": 115, "magnetic_order": "none"}, "notes_on_the_results": {"notes": ["Part of C 2p lies far down, among the s bands, which pull its lower mark down to −12.9 eV, and can pull its centre too, which comes out at −6.62 eV, so neither is given as a value.", "The remaining notes are on the crystal's structure and ground state.", "Its volume ends 6% smaller than in the measured structure from which it began. The calculation leaves out thermal and zero-point expansion.", "In r²SCAN+rVV10, a gap as narrow as this crystal's is often half the real one, or less."]}, "run_times": {"this_property": ["Our DFT code, r²SCAN+rVV10 single point with density of states (37 atoms, 80 k-points, 504-point k-mesh for the density of states): 2.7 min on 16 vCPUs (AMD EPYC)."]}}